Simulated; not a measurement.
{"property": "formation energy and charge levels of a defect in a 2D semiconductor or insulator", "host": "monolayer WS₂ (2H)", "formula": "WS2", "defect": "Os on a site of W", "symbol": "Os_W", "series": ["Atoms on a site of W, in monolayer WS₂, with what is put in changing", "Monolayers with Os on the site of a cation, with the host changing"], "method": "Plane-wave PAW DFT in our DFT code, on a free-standing monolayer that repeats only in its plane, with no symmetry and no vibrations. r²SCAN+rVV10 made 85 rough relaxations in a cell of 48 sites at one k-point, from different sites, remade bonds, random moves and net spins, and from the lowest neutral shapes among 120 relaxations in the learned potential PET-MAD and in another. r²SCAN+rVV10 relaxed the lowest few at each charge in the main cell of 108 sites at Γ, and HSE06, which has no dispersion here, relaxed the lowest few of those, and each charge's shape at the next. r²SCAN+rVV10 also tried HSE06's lowest. rev-vdW-DF2 relaxed only r²SCAN+rVV10's lowest, or failing that HSE06's. Each of these three functionals has its own lattice, which is held. Forces were brought under 0.025 eV/Å. The charges from −2 to +2 were tried. The screened hybrid is a single point on HSE06's structure. It is r²SCAN with a share of exact exchange that follows the sheet's calculated screening, from 7% at short range to 100% at long range. Spin–orbit coupling is only in the values that name it, which are single points with any moment along the normal. Each listed charge's lowest state in the main cell was tested by our DFT code's search for lower electronic states. A charged cell is corrected to a lone defect by our own form of the dielectric-slab correction (after Komsa and others, Phys. Rev. X 4, 031044), with r²SCAN+rVV10's static polarisabilities and the far atoms' potentials.", "lab_check_and_known_error": "This kind missed its lab check for levels, sites and ionisation energies, and passed it for the type of doping. The levels were measured by tunnelling in Mo and W dichalcogenides on substrates, while these sheets are free, and are themselves uncertain by 0.1 to 0.35 eV. With spin–orbit shifts added, HSE06's one-electron levels missed 21 measured depths by 0.30 eV on average (14% of the gap, against a mark of 10%), mostly by being shallower, and ordered 87% of clearly different pairs rightly. Its charge transition levels missed 12 by 0.29 eV (15%), the screened hybrid's by 0.27 (14%), and both ordered only 55% rightly. HSE06 had the measured type of doping in 24 of 26 cases, and the site, shape or spin in 10 of 14, some of them measured on thicker crystals, and two hosts' ionisation energies missed by 3% on average. Before doubtful measurements were set aside those were 25 of 29, 10 of 15 and, for three hosts, 6%. No formation energy was checked against a measurement. In r²SCAN+rVV10, and mostly in Mo and W dichalcogenides, a cell about twice as large moved formation energies and levels by 0.02 eV on average (under 1% of the mean energy or gap), though a shallow carrier's can move by 0.2. In that functional VASP repeated 49 formation energies to 0.02 eV on average (0.7% of their mean size), and 99 levels to under 0.01 eV (0.3% of the gap). In 59 cases from across this kind, a search with three times the starts found an HSE06 state that was over 0.1 eV lower (4% of a typical gap) at 10 of 195 charges, by up to 0.85 eV, though at none in a Mo or W dichalcogenide.", "definitions": "A defect counts as named while its guests stay near their sites and no other atom leaves its own by most of a bond. Other defects of the same atoms, such as swaps, weren't searched in full. Charge transition levels are thermodynamic, between the lowest shapes and spins found at each charge, and include the weakly screened energy of charging a sheet in vacuum. Of the band gaps, only the screened hybrid's and G₀W₀'s have that energy too, so a level just beyond another method's edge (a negative depth) can be inside a free sheet's gap. The screened hybrid's depths can be a few tenths of an eV too large, as its gap is mostly wider than G₀W₀'s and lacks spin–orbit coupling. A substrate or a dielectric would narrow the gap, and make donors and acceptors shallower. A carrier spreads over the cell if its mean weight on the outer half of the atoms is over 60% of that on all. A charge that is only such a carrier isn't counted, and a method that doesn't hold a charge has no value for its levels. A defect that is positive at mid-gap acts as a donor, and one that is negative as an acceptor, while a neutral one may still be a deep trap. There two charges are given where a level lies within 0.1 eV, and a neutral defect's spread carrier counts as given up. The screening length is 2π times the in-plane polarisability. One-electron levels are Kohn–Sham eigenvalues above that method's valence band, aligned by the far atoms with no charge correction. They're among the ten bands on either side of the last filled one, less those that spread over the cell. Without spin or spin–orbit coupling each holds two electrons. HSE06's solid reservoirs have r²SCAN+rVV10's cells, which are scaled to its own minimum unless they hold layers, chains or molecules. In a limit that is rich in one of the host's elements, the monolayer sets the other's, and no further compound is considered. A method in which the monolayer is unstable against its elements has no such limits. Heights count from the bent sheet, and nearest atoms are in Å from the defect's middle, with z along the normal. Moments are Hirshfeld's. A small v is a vacancy.", "notes": ["HSE06 suits metals poorly, so its formation energies that rest on metallic Os are less sure, though the levels don't rest on that. In HSE06, r²SCAN+rVV10 and rev-vdW-DF2 that metal has a cohesion of about 7.5, 8.6 and 8.7 eV an atom.", "In HSE06 the level to the charge -2 lies well inside the conduction band, and isn't listed.", "In HSE06 the charge +2 is stable over less than 0.15 eV, which is within the method's error."], "host_values": {"lattice_constants_Å": {"HSE06": [3.159], "r²SCAN+rVV10": [3.17], "rev-vdW-DF2": [3.173]}, "bonds_in_HSE06_Å": {"W–S": [2.4]}, "band_gap_eV": {"HSE06": 2.36, "screened hybrid": 2.93, "r²SCAN+rVV10": 1.97, "rev-vdW-DF2": 1.86, "r²SCAN+rVV10 with spin–orbit coupling": 1.71, "G₀W₀ from r²SCAN, on HSE06's structure": 2.7}, "valence_band_from_the_vacuum_eV": {"HSE06": -6.11, "screened hybrid": -6.43, "r²SCAN+rVV10": -5.95, "rev-vdW-DF2": -5.93, "r²SCAN+rVV10 with spin–orbit coupling": -5.72}, "static_screening_length_in_r²SCAN+rVV10_Å": 37.7, "formation_energy_eV_per_formula_unit": {"HSE06": -2.74, "r²SCAN+rVV10": -2.55, "rev-vdW-DF2": -2.49}}, "formation_energy_when_neutral_eV": {"from hcp Os and bcc W": {"HSE06": 3.27, "r²SCAN+rVV10": 3.37, "rev-vdW-DF2": 3.28}, "on the two limits": "They are lower bounds, since a guest's own compounds with the host's elements may form first, which can raise them by several eV.", "W-rich, with Os from hcp Os": {"HSE06": 3.27, "r²SCAN+rVV10": 3.37, "rev-vdW-DF2": 3.28}, "S-rich, with Os from hcp Os": {"HSE06": 0.53, "r²SCAN+rVV10": 0.82, "rev-vdW-DF2": 0.79}}, "charge_with_the_Fermi_level_at_mid_gap": {"HSE06": "0", "screened hybrid": "0", "r²SCAN+rVV10": "0", "rev-vdW-DF2": "0"}, "charges_stable_within_the_gap": {"HSE06": [2, 1, 0], "screened hybrid": [2, 1, 0, -1]}, "charge_transition_levels": [{"transition": "(+2/+1)", "from_the_vacuum_eV": {"HSE06": -6.04, "screened hybrid": -6.04, "r²SCAN+rVV10": -6.04, "rev-vdW-DF2": -6.06, "r²SCAN+rVV10 with spin–orbit coupling": -6.06}, "above_the_valence_band_eV": {"HSE06": 0.08, "screened hybrid": 0.39, "r²SCAN+rVV10": -0.08, "rev-vdW-DF2": -0.13, "r²SCAN+rVV10 with spin–orbit coupling": -0.33}, "below_the_conduction_band_eV": {"HSE06": 2.29, "screened hybrid": 2.54, "r²SCAN+rVV10": 2.06, "rev-vdW-DF2": 1.99, "r²SCAN+rVV10 with spin–orbit coupling": 2.04}}, {"transition": "(+1/0)", "from_the_vacuum_eV": {"HSE06": -5.2, "screened hybrid": -5.17, "r²SCAN+rVV10": -5.17, "rev-vdW-DF2": -5.27, "r²SCAN+rVV10 with spin–orbit coupling": -5.18}, "above_the_valence_band_eV": {"HSE06": 0.91, "screened hybrid": 1.26, "r²SCAN+rVV10": 0.78, "rev-vdW-DF2": 0.66, "r²SCAN+rVV10 with spin–orbit coupling": 0.54}, "below_the_conduction_band_eV": {"HSE06": 1.45, "screened hybrid": 1.67, "r²SCAN+rVV10": 1.19, "rev-vdW-DF2": 1.2, "r²SCAN+rVV10 with spin–orbit coupling": 1.17}}, {"transition": "(0/-1)", "from_the_vacuum_eV": {"HSE06": -3.75, "screened hybrid": -3.8, "r²SCAN+rVV10": -3.86, "rev-vdW-DF2": -3.92, "r²SCAN+rVV10 with spin–orbit coupling": -3.9}, "above_the_valence_band_eV": {"HSE06": 2.36, "screened hybrid": 2.63, "r²SCAN+rVV10": 2.09, "rev-vdW-DF2": 2.01, "r²SCAN+rVV10 with spin–orbit coupling": 1.82}, "below_the_conduction_band_eV": {"HSE06": 0.0, "screened hybrid": 0.3, "r²SCAN+rVV10": -0.11, "rev-vdW-DF2": -0.14, "r²SCAN+rVV10 with spin–orbit coupling": -0.11}}], "agreement_of_the_methods": "HSE06, r²SCAN+rVV10 and rev-vdW-DF2 agree on the sign of the formation energy from the elements, and span 0.10 eV, or 3% of the largest. HSE06, screened hybrid, r²SCAN+rVV10 and rev-vdW-DF2 agree on its charge at mid-gap. From the vacuum, the 4 functionals' (+2/+1) levels span 0.02 eV, or 1% of HSE06's gap. From the vacuum, the 4 functionals' (+1/0) levels span 0.10 eV, or 4% of HSE06's gap. From the vacuum, the 4 functionals' (0/-1) levels span 0.17 eV, or 7% of HSE06's gap.", "states": [{"charge": 2, "method": "HSE06", "net_spin_μB": 0, "structure": "One Os lies on a site of W, with 6 S at 2.37 Å and 6 W at 3.16 Å.", "Bader_charges_e": ["Os +0.58"], "one_electron_levels_in_the_gap_eV": {"HSE06": ["1.57: empty, 54% on W, 28% on S, 17% on Os", "1.72 (×2): empty, 40% on S, 36% on W, 24% on Os"], "r²SCAN+rVV10 with spin–orbit coupling": ["0.89 (×4): empty", "1.19 (×2): empty", "1.63 (×2): empty", "1.69 (×2): empty"]}, "charge_correction_eV": 3.11, "nearest_atoms": ["Os 0.00 0.00 0.00", "S -1.57 -0.90 1.54", "S -1.57 -0.90 -1.54", "S 0.00 1.81 1.54", "S 0.00 1.81 -1.54", "S 1.56 -0.90 1.54", "S 1.56 -0.90 -1.54", "W -1.59 -2.74 0.00", "W -1.58 2.74 0.00", "W 3.16 -0.01 0.00", "W 1.57 2.74 0.00", "W -3.17 -0.01 0.00", "W 1.59 -2.74 0.00"]}, {"charge": 1, "method": "HSE06", "net_spin_μB": 1, "structure": "One Os lies 0.16 Å sideways from a site of W, with 6 S at 2.34 (×2) and 2.39 (×4) Å and 6 W at 3.04 (×2), 3.15 (×2) and 3.36 (×2) Å.", "largest_moments_μB": ["Os 0.27", "W 0.25", "W 0.25"], "Bader_charges_e": ["Os +0.61"], "one_electron_levels_in_the_gap_eV": {"HSE06": ["0.69: up, filled, 46% on W, 36% on S, 19% on Os", "1.94: up, empty, 50% on W, 31% on S, 19% on Os", "2.11: up, empty, 50% on W, 35% on S, 15% on Os", "1.75: down, empty, 49% on W, 32% on S, 18% on Os", "2.00: down, empty, 46% on W, 33% on S, 21% on Os", "2.19: down, empty, 52% on W, 35% on S, 13% on Os"], "r²SCAN+rVV10 with spin–orbit coupling": ["0.56: filled", "1.08: empty", "1.20: empty", "1.24: empty", "1.47: empty", "1.54: empty"]}, "charge_correction_eV": 0.78, "nearest_atoms": ["Os 0.00 0.00 0.00", "S 0.17 1.84 1.51", "S 1.68 -0.77 1.51", "S 1.68 -0.77 -1.51", "S 0.17 1.84 -1.51", "S -1.50 -0.86 1.58", "S -1.50 -0.86 -1.58", "W -3.04 0.05 0.00", "W -1.47 -2.66 0.00", "W -1.42 2.81 0.00", "W 1.72 -2.64 0.00", "W 3.35 0.12 0.00", "W 1.78 2.84 0.00"]}, {"charge": 0, "method": "HSE06", "net_spin_μB": 0, "structure": "One Os lies 0.30 Å sideways from a site of W, with 6 S at 2.31 (×2) and 2.40 (×4) Å and 6 W at 2.94 (×2), 3.13 (×2) and 3.52 (×2) Å.", "Bader_charges_e": ["Os +0.59"], "one_electron_levels_in_the_gap_eV": {"HSE06": ["0.84: filled, 51% on W, 34% on S, 16% on Os", "2.19: empty, 58% on W, 27% on S, 15% on Os"], "r²SCAN+rVV10 with spin–orbit coupling": ["0.72 (×2): filled", "1.46 (×2): empty"]}, "nearest_atoms": ["Os 0.00 0.00 0.00", "S 0.33 1.86 1.47", "S 1.78 -0.64 1.47", "S 0.33 1.86 -1.48", "S 1.78 -0.65 -1.48", "S -1.44 -0.83 1.61", "S -1.44 -0.83 -1.62", "W -2.93 0.10 0.00", "W -1.38 -2.59 0.00", "W -1.29 2.85 0.00", "W 1.83 -2.54 0.00", "W 3.51 0.24 0.00", "W 1.97 2.92 0.00"], "next_states_found": [{"higher_by_eV": {"HSE06": 0.34}, "net_spin_μB": 2, "structure": "One Os lies 0.16 Å sideways from a site of W, with 6 S at 2.36 (×4) and 2.40 (×2) Å and 6 W at 3.03 (×2), 3.23 (×2) and 3.33 (×2) Å."}]}, {"charge": -1, "method": "HSE06", "net_spin_μB": 1, "structure": "One Os lies 0.31 Å sideways from a site of W, with 6 S at 2.33 (×2), 2.38 (×2) and 2.41 (×2) Å and 6 W at 2.89, 3.00, 3.04, 3.32, 3.47 and 3.54 Å.", "largest_moments_μB": ["W 0.38", "Os 0.26"], "Bader_charges_e": ["Os +0.62"], "one_electron_levels_in_the_gap_eV": {"HSE06": ["1.05: up, filled, 47% on W, 34% on S, 18% on Os", "1.65: up, filled, 50% on W, 32% on S, 17% on Os", "1.10: down, filled, 47% on W, 34% on S, 19% on Os"], "r²SCAN+rVV10 with spin–orbit coupling": ["0.90: filled", "0.94: filled", "1.36: filled", "1.65: empty"]}, "charge_correction_eV": 0.77, "nearest_atoms": ["Os 0.00 0.00 0.00", "S 0.22 1.92 1.44", "S 0.22 1.92 -1.44", "S 1.76 -0.58 1.49", "S 1.76 -0.58 -1.49", "S -1.50 -0.74 1.62", "S -1.50 -0.74 -1.62", "W -1.44 -2.51 0.00", "W -3.00 0.21 0.00", "W 1.78 -2.47 0.00", "W -1.39 3.02 0.00", "W 1.87 3.00 0.00", "W 3.46 0.32 0.00"], "next_states_found": [{"higher_by_eV": {"HSE06": 0.18}, "net_spin_μB": 1, "structure": "One Os lies 0.10 Å along the normal and 0.38 Å sideways from a site of W, with 6 S at 2.29 (×2), 2.37, 2.39, 2.47 and 2.75 Å and 6 W at 2.86, 2.92, 3.05, 3.22, 3.54 and 3.61 Å."}, {"higher_by_eV": {"HSE06": 0.36}, "net_spin_μB": 1, "structure": "One Os lies 0.25 Å along the normal and 0.35 Å sideways from a site of W, with 5 S at 2.28, 2.33 (×2), 2.35 and 2.42 Å and 6 W at 2.88, 2.97, 3.03, 3.34, 3.40 and 3.58 Å. From it, that site's other neighbours are 1 S at 3.18 Å."}]}], "lowest_neutral_shapes_of_the_search": [{"method": "r²SCAN+rVV10, roughly, in the small cell", "above_the_lowest_eV": 0.0, "net_spin_μB": 0, "structure": "One Os lies 0.29 Å sideways from a site of W, with 6 S at 2.32 (×2) and 2.41 (×4) Å and 6 W at 2.95 (×2), 3.16 (×2) and 3.52 (×2) Å."}, {"method": "r²SCAN+rVV10, roughly, in the small cell", "above_the_lowest_eV": 0.33, "net_spin_μB": 2, "structure": "One Os lies 0.15 Å sideways from a site of W, with 6 S at 2.37 (×4) and 2.40 (×2) Å and 6 W at 3.04 (×2), 3.23 (×2) and 3.34 (×2) Å."}, {"method": "r²SCAN+rVV10, roughly, in the small cell", "above_the_lowest_eV": 0.53, "net_spin_μB": 0, "structure": "One Os lies 0.25 Å along the normal and 0.19 Å sideways from a site of W, with 5 S at 2.31 (×3) and 2.38 (×2) Å and 6 W at 3.03 (×2), 3.19 (×2) and 3.34 (×2) Å. From it, that site's other neighbours are 1 S at 3.14 Å."}], "run_times": ["r²SCAN+rVV10 single point in our DFT code (48 atoms): 13 s on 4 vCPUs (AMD EPYC).", "r²SCAN+rVV10 rough relaxations of the search, up to eight in turn, in our DFT code, 20 runs (48 atoms): 39 to 1,164 s each on 4 vCPUs (AMD EPYC, Intel Xeon).", "relaxations with a learned potential, and not DFT (48 atoms): 6 s on one shared H100.", "relaxations with the learned potential PET-MAD, and not DFT (48 atoms): 103 s on 16 vCPUs (AMD EPYC).", "r²SCAN+rVV10 single point in our DFT code, 7 runs (108 atoms): 25 to 135 s each on 16 vCPUs (AMD EPYC, Intel Xeon).", "r²SCAN+rVV10 relaxation in our DFT code, 12 runs (108 atoms): 97 to 387 s each on 16 vCPUs (AMD EPYC, Intel Xeon).", "HSE06 single point in our DFT code (108 atoms): 15 s on one H200.", "HSE06 relaxation in our DFT code, 13 runs (108 atoms): 10 to 18 s each on one H200.", "HSE06 relaxation in our DFT code, 5 runs (108 atoms): 130 to 712 s each on 16 vCPUs (AMD EPYC, Intel Xeon).", "HSE06 search for a lower electronic state in our DFT code, 4 runs (108 atoms): 28 to 41 s each on one H200.", "r²SCAN+rVV10 search for a lower electronic state in our DFT code, 6 runs (108 atoms): 173 to 922 s each on 16 vCPUs (AMD EPYC, Intel Xeon).", "screened hybrid single point in our DFT code (108 atoms): 26 s on one H100.", "screened hybrid single point with a search for a lower electronic state in our DFT code, 4 runs (108 atoms): 44 to 119 s each on one H200.", "rev-vdW-DF2 single point in our DFT code (108 atoms): 19 s on 16 vCPUs (AMD EPYC).", "rev-vdW-DF2 relaxation with a search for a lower electronic state in our DFT code, 5 runs (108 atoms): 34 to 172 s each on 16 vCPUs (AMD EPYC).", "r²SCAN+rVV10 spin–orbit single point in our DFT code (108 atoms): 12 s on one H200.", "r²SCAN+rVV10 spin–orbit single point with a search for a lower electronic state in our DFT code, 4 runs (108 atoms): 16 to 37 s each on one H200.", "HSE06 search for a lower electronic state in our DFT code, 2 runs (108 atoms): 1,313 to 1,807 s each on 16 vCPUs (AMD EPYC, Intel Xeon).", "screened hybrid single point with a search for a lower electronic state in our DFT code (108 atoms): 1,062 s on 32 vCPUs (Intel Xeon).", "r²SCAN+rVV10 spin–orbit single point with a search for a lower electronic state in our DFT code (108 atoms): 351 s on 32 vCPUs (Intel Xeon)."]}